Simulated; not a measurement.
{"material": "amorphous Si₉₄Al₆ oxynitride with 13% N", "nominal_atomic_percent": {"Al": 2.11, "N": 8.44, "O": 56.47, "Si": 32.99}, "how_its_cells_were_made": "The learned potential PET-MAD-S 1.6 cooled 6 melts of about 98 atoms (starting temperature 4100 to 4500 K) at 91 to 99 K/ps, with its pressure corrected to DFT's, to 45% of their starting temperature, and then to 300 K in a few ps. VASP, in r²SCAN+rVV10 without spin, then relaxed each glass's atoms and volume at 0 K. Springs kept the hot anions from pairing. So fast a quench leaves more disorder than a real glass has, and the composition may really crystallise or unmix.", "cell": "Number 6 of 6. One cell's values scatter about the glass's.", "atoms_in_the_cell": {"Al": 1, "N": 9, "O": 56, "Si": 34}, "structure": {"method": "A learned potential's quench, last relaxed in r²SCAN+rVV10 by our DFT code.", "cubic_cell_side_angstrom": 11.015, "positions_angstrom": {"Al": [[6.94, 6.69, 4.12]], "N": [[0.81, 2.78, 2.76], [1.0, 6.68, 7.62], [8.16, 6.59, 2.79], [0.75, 4.61, 5.52], [8.08, 8.77, 7.44], [6.94, 4.27, 7.13], [3.98, 9.83, 3.9], [6.16, 10.65, 8.28], [4.33, 4.52, 10.13]], "O": [[3.83, 9.53, 8.88], [4.72, 1.0, 4.79], [10.65, 2.33, 4.84], [3.28, 1.27, 1.43], [8.15, 11.01, 1.32], [8.04, 3.93, 2.38], [9.71, 0.61, 3.26], [9.93, 5.41, 1.1], [8.04, 3.01, 4.93], [8.92, 0.04, 8.16], [8.68, 9.22, 3.22], [8.3, 4.25, 9.59], [3.13, 7.23, 3.15], [7.15, 1.52, 6.79], [8.01, 9.66, 10.1], [7.66, 1.81, 9.42], [3.66, 6.61, 8.26], [7.42, 6.94, 5.73], [6.08, 9.84, 5.69], [10.35, 2.28, 9.77], [2.59, 3.85, 1.09], [2.03, 10.56, 5.86], [4.29, 7.44, 10.52], [4.22, 0.86, 9.97], [3.56, 7.91, 5.68], [6.5, 4.93, 4.39], [10.06, 4.82, 3.64], [5.93, 2.68, 3.24], [7.08, 8.61, 1.24], [4.86, 3.39, 5.57], [6.28, 6.08, 9.2], [1.42, 9.12, 3.55], [2.15, 2.2, 6.08], [3.35, 2.93, 3.45], [9.97, 7.03, 6.04], [1.87, 5.2, 9.75], [10.88, 6.77, 10.2], [0.62, 3.38, 7.89], [0.88, 7.04, 1.82], [3.26, 9.81, 0.38], [1.21, 0.87, 8.17], [0.96, 6.91, 4.57], [8.6, 6.23, 8.03], [3.77, 0.69, 7.43], [2.75, 4.54, 7.24], [9.16, 2.92, 7.52], [5.6, 7.67, 3.81], [2.05, 2.64, 9.95], [5.68, 10.72, 0.61], [4.92, 5.91, 6.17], [9.65, 8.06, 1.05], [1.46, 0.52, 3.61], [10.39, 8.86, 8.76], [5.51, 8.11, 7.51], [1.81, 8.27, 9.72], [6.84, 0.0, 3.58]], "Si": [[4.38, 7.23, 6.87], [10.66, 6.83, 0.77], [0.1, 1.39, 3.57], [4.11, 8.11, 4.09], [8.91, 9.54, 8.72], [4.66, 2.49, 4.25], [2.29, 10.29, 4.25], [9.06, 5.22, 2.44], [1.56, 3.61, 6.61], [2.25, 0.78, 6.89], [8.55, 7.26, 6.78], [2.46, 2.62, 2.12], [0.14, 3.75, 4.14], [5.47, 10.64, 4.43], [0.4, 6.31, 5.96], [7.18, 3.56, 3.67], [0.8, 2.24, 9.01], [6.48, 9.34, 7.17], [4.75, 6.04, 9.77], [7.45, 0.76, 8.2], [8.94, 2.82, 9.16], [7.88, 2.93, 6.55], [3.3, 8.71, 10.17], [7.47, 5.19, 8.54], [4.1, 0.21, 0.44], [2.8, 4.03, 10.5], [4.52, 10.98, 8.65], [7.16, 10.04, 0.46], [0.47, 7.68, 9.01], [2.25, 5.68, 8.26], [1.54, 7.54, 3.22], [8.34, 10.78, 2.92], [5.79, 4.63, 5.94], [8.39, 8.09, 2.07]]}}, "density": {"method": "The volume that VASP's r²SCAN+rVV10 gave after the learned potential's quench.", "known_error": "It was 4% from the measured density (root mean square) in 45 oxide glasses and dense films.", "g_per_cm3": 2.49}, "thermal_conductivity": {"method": "Calculated by the harmonic theory of Allen and Feldman, in r²SCAN+rVV10 without spin, by our plane-wave PAW DFT code. That relaxed the cell's atoms again at its volume, to 0.003 eV/Å, and found its force constants by perturbation theory, at 500 eV and Γ. They were interpolated to 4×4×4 wavevectors, with the long-ranged forces of the Born charges. A mode's diffusivity sums its couplings to the others by the heat flux, and we gave that sum's delta function a Gaussian's standard deviation of 1.6 meV, which is four spacings of the lower half of the modes. The modes have Bose–Einstein statistics, and the structure is frozen at every temperature. Anharmonicity, the long free paths of sound waves, any electrons' heat and a film's interfaces are left out.", "known_error": "It usually reads low, and it failed its check on films. For about 55 bulk oxide glasses at room temperature, it gave a median 0.8 of the measured value, and 0.65 to 1.1 for eight in ten. About a quarter of those were measured as diffusivities, which we multiplied by our own heat capacities. For 19 oxide and nitride films the median was 0.8 too, but that range was 0.5 to 1.6, and it predicted the changes between one laboratory's films no better than assuming none. In–Zn and In–Ga–Zn oxides read 0.45 to 0.75, and no oxide of Hf or Zr could be checked. Other temperatures are nearly unchecked, and the cold values can be much lower still, as Si₃N₄'s was at 100 K.", "at_300_k_w_per_m_k": 0.942, "along_x_y_and_z_at_300_k_w_per_m_k": [1.04, 1.05, 0.731], "by_temperature_w_per_m_k": {"100 K": 0.415, "150 K": 0.612, "200 K": 0.755, "250 K": 0.861, "300 K": 0.942, "400 K": 1.05, "500 K": 1.12, "600 K": 1.17}}, "dielectric_response": {"method": "Perturbation theory in r²SCAN+rVV10 by our DFT code, on a shifted 2×2×2 mesh, with the ions' part from the harmonic modes at Γ. One soft mode can dominate that part in a cell.", "known_error": "These weren't themselves checked against measurements. In 356 oxide cells both constants were a median 2% above those of a method in VASP, whose static constant erred by about 25% against measured oxides. That one was 1.6 to 1.8 times too high for five of nine films with much La or Zr, and only 0.4 to 0.6 of the four highest measured constants, those of Nb₂O₅, SrTa₂O₆, LaLuO₃ and a bismuth borate.", "electronic_dielectric_constant": 2.47, "static_dielectric_constant": 4.62, "mean_born_charges_e": {"Al": 2.67, "N": -1.95, "O": -1.68, "Si": 3.2}}, "run_times": ["r²SCAN+rVV10 relaxation, perturbation theory with a field and Allen–Feldman sums in our DFT code (100 atoms): 394 s on 16 vCPUs (AMD EPYC)."]}